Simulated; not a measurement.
{"formula": "SrInIrO6", "space_group": "P-31c", "property": "a calculation that gave no result", "of": {"calculation": "magnetocrystalline anisotropy", "settings": {"functional": "r2SCAN", "self-consistent": false}}, "method": {"name": "magnetocrystalline anisotropy, for the crystal as relaxed in r²SCAN", "program": "dft"}, "notes": ["The remaining notes are on the crystal's structure and ground state.", "Without a U, r²SCAN can turn an insulating oxide or halide with moments into a metal.", "The magnetic orders were compared without spin–orbit coupling, which is strong on Ir, and can change which is lowest.", "r²SCAN can give a metal moments that are too large, or that the real one lacks, and can choose the wrong order."], "structure": {"cell": {"a": 5.431, "c": 10.345}, "sites": [["Sr", "2b", 0, 0, 0], ["In", "2c", "1/3", "2/3", 0.25], ["Ir", "2d", "2/3", "1/3", 0.25], ["O", "12i", 0.0357, 0.3909, 0.6454]], "relaxed_in": "r²SCAN", "starting_structure": "a calculated one from the Alexandria database"}, "ground_state": {"method": "r²SCAN", "program": "dft", "energy_above_hull_meV_per_atom": 111, "magnetic_order": "ferromagnetic"}, "notes_on_the_results": {"notes": ["The anisotropy is not settled, since the spins' response to spin–orbit coupling could not be solved."]}, "run_times": {"this_calculation": ["r²SCAN single point with force-theorem magnetic anisotropy, stopped by an error (18 atoms, 144 k-points, spin-polarised): 49 s on 16 vCPUs (AMD EPYC)."]}}